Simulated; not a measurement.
{"material": "amorphous Hf₇₈Si₂₂ oxynitride with 50% N", "nominal_atomic_percent": {"Hf": 30.0, "N": 30.77, "O": 30.77, "Si": 8.46}, "how_its_cells_were_made": "The learned potential PET-MAD-S 1.6 cooled 6 melts of about 102 atoms (starting temperature 4100 to 4500 K) at 91 to 99 K/ps, with its pressure corrected to DFT's, to 45% of their starting temperature, and then to 300 K in a few ps. VASP, in r²SCAN+rVV10 without spin, then relaxed each glass's atoms and volume at 0 K. Springs kept the hot anions from pairing. So fast a quench leaves more disorder than a real glass has, and the composition may really crystallise or unmix.", "cell": "Number 3 of 6. One cell's values scatter about the glass's.", "atoms_in_the_cell": {"Hf": 29, "N": 30, "O": 29, "Si": 8}, "structure": {"method": "A learned potential's quench, last relaxed in r²SCAN+rVV10 by our DFT code.", "cubic_cell_side_angstrom": 10.668, "positions_angstrom": {"Hf": [[3.09, 1.74, 0.37], [7.99, 9.72, 0.0], [4.31, 6.23, 9.93], [8.05, 9.97, 4.47], [1.14, 5.06, 10.26], [4.16, 3.75, 8.08], [0.03, 6.76, 4.47], [4.72, 4.11, 2.63], [1.03, 1.91, 7.69], [2.57, 2.13, 5.04], [6.24, 1.65, 9.77], [3.74, 10.09, 6.03], [7.86, 2.18, 1.78], [6.32, 6.81, 1.67], [9.23, 2.87, 9.48], [10.41, 4.93, 7.24], [8.22, 0.55, 7.4], [6.42, 8.57, 8.16], [0.16, 9.94, 2.36], [0.59, 9.43, 6.3], [7.06, 4.8, 7.15], [9.48, 2.07, 4.77], [8.03, 4.76, 3.91], [0.26, 2.63, 1.89], [10.27, 7.85, 9.12], [6.11, 2.38, 5.1], [0.23, 0.3, 10.16], [5.6, 9.94, 2.07], [5.56, 7.52, 4.95]], "N": [[8.56, 4.85, 8.63], [6.71, 0.62, 0.96], [7.05, 6.82, 6.54], [0.84, 9.46, 8.72], [7.38, 3.23, 0.04], [4.38, 2.37, 9.61], [3.32, 5.59, 8.26], [7.81, 3.65, 5.58], [6.35, 6.11, 3.51], [9.22, 3.26, 3.07], [9.95, 9.45, 0.55], [2.42, 8.16, 7.1], [6.9, 10.47, 8.92], [9.86, 1.09, 8.54], [1.99, 6.5, 3.6], [4.34, 1.17, 5.06], [1.97, 8.82, 1.98], [5.86, 4.93, 9.04], [1.86, 0.45, 6.15], [9.61, 1.76, 0.54], [1.49, 5.63, 6.02], [7.83, 5.86, 0.62], [9.2, 0.39, 3.17], [6.21, 9.33, 3.87], [0.73, 8.78, 4.28], [6.44, 3.19, 3.2], [0.42, 3.61, 8.77], [10.01, 7.66, 6.91], [0.81, 6.26, 8.54], [7.56, 1.06, 5.46]], "O": [[7.47, 2.3, 8.21], [9.8, 0.1, 5.95], [0.91, 2.05, 3.79], [10.59, 2.96, 6.24], [3.67, 10.2, 8.14], [9.56, 6.16, 2.75], [5.24, 8.8, 6.55], [7.86, 9.25, 6.63], [3.25, 4.1, 4.2], [2.68, 2.95, 6.91], [5.6, 7.73, 9.72], [10.18, 4.4, 0.81], [2.69, 5.91, 0.36], [8.76, 7.99, 4.62], [5.39, 3.66, 6.55], [1.21, 0.74, 1.39], [4.01, 2.46, 2.0], [3.55, 8.75, 4.36], [3.83, 10.44, 0.86], [4.12, 6.23, 5.35], [1.78, 3.29, 0.7], [10.47, 6.7, 0.21], [5.1, 5.32, 1.05], [4.55, 8.13, 1.52], [1.86, 1.25, 9.45], [9.45, 5.48, 5.38], [2.99, 8.39, 9.99], [8.28, 8.26, 9.22], [7.08, 8.69, 1.38]], "Si": [[2.53, 9.12, 8.53], [2.12, 6.49, 7.42], [7.31, 4.82, 9.97], [8.48, 7.73, 6.23], [2.22, 8.2, 3.53], [3.22, 8.88, 0.88], [9.45, 5.84, 1.15], [2.74, 5.59, 4.8]]}}, "density": {"method": "The volume that VASP's r²SCAN+rVV10 gave after the learned potential's quench.", "known_error": "It was 4% from the measured density (root mean square) in 45 oxide glasses and dense films.", "g_per_cm3": 8.6}, "thermal_conductivity": {"method": "Calculated by the harmonic theory of Allen and Feldman, in r²SCAN+rVV10 without spin, by our plane-wave PAW DFT code. That relaxed the cell's atoms again at its volume, to 0.003 eV/Å, and found its force constants by perturbation theory, at 500 eV and Γ. They were interpolated to 4×4×4 wavevectors, with the long-ranged forces of the Born charges. A mode's diffusivity sums its couplings to the others by the heat flux, and we gave that sum's delta function a Gaussian's standard deviation of 1.3 meV, which is four spacings of the lower half of the modes. The modes have Bose–Einstein statistics, and the structure is frozen at every temperature. Anharmonicity, the long free paths of sound waves, any electrons' heat and a film's interfaces are left out.", "known_error": "It usually reads low, and it failed its check on films. For about 55 bulk oxide glasses at room temperature, it gave a median 0.8 of the measured value, and 0.65 to 1.1 for eight in ten. About a quarter of those were measured as diffusivities, which we multiplied by our own heat capacities. For 19 oxide and nitride films the median was 0.8 too, but that range was 0.5 to 1.6, and it predicted the changes between one laboratory's films no better than assuming none. In–Zn and In–Ga–Zn oxides read 0.45 to 0.75, and no oxide of Hf or Zr could be checked. Other temperatures are nearly unchecked, and the cold values can be much lower still, as Si₃N₄'s was at 100 K.", "at_300_k_w_per_m_k": 0.685, "along_x_y_and_z_at_300_k_w_per_m_k": [0.691, 0.663, 0.703], "by_temperature_w_per_m_k": {"100 K": 0.339, "150 K": 0.457, "200 K": 0.553, "250 K": 0.628, "300 K": 0.685, "400 K": 0.762, "500 K": 0.806, "600 K": 0.834}}, "dielectric_response": {"method": "Perturbation theory in r²SCAN+rVV10 by our DFT code, on a shifted 2×2×2 mesh, with the ions' part from the harmonic modes at Γ. One soft mode can dominate that part in a cell.", "known_error": "These weren't themselves checked against measurements. In 356 oxide cells both constants were a median 2% above those of a method in VASP, whose static constant erred by about 25% against measured oxides. That one was 1.6 to 1.8 times too high for five of nine films with much La or Zr, and only 0.4 to 0.6 of the four highest measured constants, those of Nb₂O₅, SrTa₂O₆, LaLuO₃ and a bismuth borate.", "electronic_dielectric_constant": 5.34, "static_dielectric_constant": 19.7, "mean_born_charges_e": {"Hf": 4.74, "N": -3.06, "O": -2.54, "Si": 3.48}}, "run_times": ["r²SCAN+rVV10 relaxation, perturbation theory with a field and Allen–Feldman sums in our DFT code (96 atoms): 927 s on 16 vCPUs (AMD EPYC)."]}